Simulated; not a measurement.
{"material": "amorphous SiO₂/largely crystalline HfO₂ with an oxide layer of La", "family": "dipole layers between amorphous silica and largely crystalline hafnia", "design": {"dopant": "La", "codopant": null, "share": 50}, "added_cations_1e14_per_cm2": {"La": 7.26}, "method": "Learned potentials made this structure. NEP89 quenched the two films, and PET-MAD relaxed them, and then, with every mass set to 25 u, melted the middle of the stack at 5000 K, held it at 3200 K for 4.5 ps, cooled it to 1400 K in 9 ps and then to 100 K, and relaxed it. r²SCAN at 500 eV (PAW, Γ point, dipole correction) then relaxed it for up to 12 steps, towards 0.12 eV/Å. Atoms tagged 0 stayed where the potentials put them, and those tagged 2 moved as one body. The undoped stacks' and crystalline oxides' values were calculated beforehand in the DFT code, with the same PAW files. A threshold shift is the vacuum step of a blank, which is the same stack with a layer of HfO₂, less this stack's.", "check_against_measurements": "This method missed its check: for six elements, differences between mean shifts were 0.32 V off, where 0.25 was allowed and predicting no change gives 0.44. That supports a large change's direction, and not its size. The other quantities are unchecked.", "limits": "There is no silicon channel, gate metal or fixed charge, and the layer was put at the interface by hand. The potentials have no explicit long-range electrostatics. PET-MAD's energies favour large dipoles more than r²SCAN's do, so it probably exaggerates differences between layers. The slab's free faces can set its gap. The melt's height is fixed by an assumed volume for each oxide, which the added thickness mostly repeats.", "note": "This is one small glass. Its step scatters from glass to glass by 0.6 to 1.2 V, depending on the layer, so only the mean of many is a prediction. A state's shares are as the DFT code divides it among the atoms, and another division would give other shares.", "zero_of_the_shifts": "The blank only adds HfO₂ to HfO₂, which should shift nothing, yet its vacuum step lies 0.26 ± 0.05 V from that of the stack with no layer, for an unknown cause. So the zero of these shifts is unsure by about that much, and those from the blank were mostly more negative than the measured ones.", "threshold_shift_of_all_cells_V": {"mean": -0.573, "standard_error": 0.06, "cells": 127, "mean_from_the_stack_with_no_layer": -0.309}, "r2SCAN": {"vacuum_step_hafnia_less_silica_eV": -2.153, "slab_gap_eV": 3.66, "highest_filled_state_shares": {"Si": 0.03, "O": 0.9, "Hf": 0.0, "La": 0.07}, "lowest_empty_state_shares": {"Si": 0.0, "O": 0.39, "Hf": 0.61, "La": 0.0}, "threshold_shift_V": 0.131, "largest_force_left_eV_per_angstrom": 0.079, "dopants": {"La": {"effective_coordination_number": 5.32, "oxygen_bond_angstrom": 2.416, "share_of_its_oxygens_on_Si": 0.44, "share_of_its_oxygens_on_Hf": 0.56}}, "Si_O_Si_bridges": 42, "oxygens_on_one_Si": 13, "O_O_bonds": 0}, "structure_from_the_learned_potentials": {"cell_angstrom": [10.5, 10.5, 30.0], "elements": "Si O Si O Si O Si Si O O O Si O Si O O O Si O O O O Si O Si O O O O Si O O O O O O Si Si Si Si Si O O O O O Si O O O O O O O O O Si O O O Si Si O O O Si O Si O O Si Si O O Hf Hf O O Hf O Hf O O O O Hf Hf O Hf O Hf O O Hf O O O O O Hf O Hf O O O O Hf O O O O Hf O O Hf O O Hf Hf O O Hf O Hf Hf O Hf O O O Hf O O O Hf O O O O O O Hf Hf O O O La O La La O O La La La O La O O O O O O La", "tags": "01010000111111011111110110011001001011101000011110000010000101001101001012122112212112211222111221112121111122121111221112221212122122122212122211111111111111111111", "positions_angstrom": [[3.743, 9.258, 7.503], [2.919, 6.107, 12.211], [0.996, 9.025, 6.661], [4.444, 1.087, 12.133], [5.669, 6.847, 7.669], [3.729, 0.395, 7.716], [1.188, 6.043, 6.342], [9.689, 3.949, 6.111], [4.053, 7.079, 18.645], [2.505, 8.759, 12.874], [9.549, 0.502, 13.461], [10.411, 0.812, 9.888], [1.49, 7.891, 10.699], [0.591, 3.634, 11.226], [6.398, 7.084, 9.094], [8.723, 8.003, 16.065], [6.792, 7.781, 14.384], [6.269, 4.762, 11.819], [0.04, 4.741, 10.242], [9.407, 10.378, 10.793], [6.372, 5.995, 12.857], [3.396, 3.512, 13.254], [3.985, 4.706, 6.463], [8.662, 8.742, 13.117], [3.753, 1.885, 13.314], [5.349, 4.508, 5.538], [6.988, 3.467, 7.371], [0.072, 2.18, 10.802], [3.658, 9.653, 15.012], [10.188, 5.199, 8.776], [9.614, 4.097, 7.738], [2.347, 1.024, 13.756], [8.946, 6.193, 9.061], [3.477, 3.138, 6.702], [0.661, 6.812, 13.056], [4.702, 2.614, 8.783], [7.195, 7.409, 16.017], [10.315, 5.559, 13.662], [3.297, 4.541, 11.953], [4.295, 1.884, 7.399], [8.712, 10.23, 12.268], [2.595, 9.152, 6.354], [4.532, 5.652, 7.714], [8.241, 4.316, 5.405], [0.747, 9.041, 8.272], [2.194, 3.757, 11.081], [1.901, 7.399, 12.195], [7.811, 7.334, 11.309], [8.779, 6.053, 13.53], [8.18, 1.117, 6.367], [0.695, 7.567, 5.995], [9.844, 1.242, 8.376], [0.072, 10.287, 6.173], [0.232, 5.026, 5.524], [1.381, 0.047, 10.047], [2.716, 5.594, 5.938], [6.854, 4.629, 6.22], [5.634, 1.477, 6.587], [7.288, 1.22, 8.778], [6.985, 5.825, 16.277], [9.772, 1.103, 6.725], [7.689, 7.173, 12.991], [5.046, 8.304, 7.166], [3.22, 8.6, 8.896], [7.172, 4.94, 10.484], [7.618, 6.435, 9.953], [6.85, 6.189, 6.73], [1.752, 9.018, 9.538], [0.929, 5.877, 7.953], [10.278, 2.436, 5.927], [2.333, 9.858, 14.09], [7.044, 1.832, 7.282], [7.165, 8.61, 20.455], [3.068, 3.111, 22.582], [5.719, 1.483, 19.318], [1.819, 6.603, 24.168], [5.922, 4.858, 24.592], [6.488, 6.436, 19.524], [3.163, 10.164, 20.482], [0.672, 4.854, 24.595], [1.819, 3.106, 24.168], [6.624, 3.377, 19.51], [8.317, 3.105, 22.583], [7.093, 1.273, 20.797], [9.067, 4.821, 20.854], [9.731, 8.354, 23.064], [7.069, 3.106, 24.169], [5.949, 1.883, 17.271], [2.777, 2.981, 20.403], [0.675, 8.354, 24.589], [4.481, 8.358, 23.064], [5.596, 10.107, 22.779], [9.607, 8.283, 20.929], [7.88, 1.279, 17.004], [1.035, 2.773, 16.813], [0.674, 1.356, 24.591], [8.316, 6.609, 22.582], [9.623, 1.379, 20.969], [1.02, 7.502, 17.362], [5.753, 8.356, 19.062], [3.115, 4.859, 24.541], [8.211, 6.685, 20.459], [0.345, 6.602, 22.779], [3.795, 4.864, 20.692], [4.333, 8.356, 20.947], [2.067, 0.357, 17.592], [8.434, 10.23, 20.367], [2.028, 8.682, 19.784], [0.347, 3.106, 22.778], [3.066, 10.105, 22.581], [9.069, 2.312, 18.516], [9.732, 4.854, 23.065], [1.259, 6.231, 19.722], [9.262, 6.684, 18.768], [9.452, 9.615, 15.132], [3.983, 2.777, 18.825], [8.366, 1.359, 24.54], [1.818, 10.104, 24.166], [0.197, 8.1, 19.099], [1.809, 1.105, 20.172], [4.455, 4.186, 16.268], [9.732, 1.356, 23.065], [5.924, 1.356, 24.594], [7.068, 6.607, 24.167], [8.364, 2.936, 20.423], [3.116, 8.356, 24.539], [3.019, 6.739, 20.388], [3.116, 1.358, 24.534], [10.016, 10.04, 18.974], [8.363, 4.857, 24.537], [4.481, 4.857, 23.065], [1.156, 3.362, 19.319], [8.367, 8.356, 24.541], [8.316, 10.108, 22.583], [0.538, 1.415, 18.455], [5.595, 3.106, 22.78], [3.066, 6.606, 22.582], [5.924, 8.359, 24.591], [4.291, 1.409, 20.949], [0.343, 10.105, 22.779], [6.186, 8.195, 17.066], [4.484, 1.356, 23.063], [7.07, 10.106, 24.17], [5.595, 6.608, 22.777], [9.839, 0.625, 16.443], [1.013, 9.471, 14.92], [6.026, 1.937, 10.44], [4.74, 4.559, 11.246], [6.346, 3.984, 14.917], [10.343, 2.503, 14.853], [6.629, 3.391, 12.563], [8.228, 2.836, 15.705], [5.308, 4.892, 18.266], [3.461, 2.15, 16.596], [5.857, 10.151, 13.968], [7.547, 10.488, 15.442], [0.328, 5.079, 17.797], [7.223, 0.042, 18.631], [0.122, 4.984, 15.121], [0.089, 4.134, 12.726], [4.534, 10.106, 18.944], [7.174, 0.187, 12.118], [4.778, 1.801, 14.586], [2.831, 8.782, 17.105]]}, "structure_after_r2SCAN": {"cell_angstrom": [10.5, 10.5, 30.0], "elements": "Si O Si O Si O Si Si O O O Si O Si O O O Si O O O O Si O Si O O O O Si O O O O O O Si Si Si Si Si O O O O O Si O O O O O O O O O Si O O O Si Si O O O Si O Si O O Si Si O O Hf Hf O O Hf O Hf O O O O Hf Hf O Hf O Hf O O Hf O O O O O Hf O Hf O O O O Hf O O O O Hf O O Hf O O Hf Hf O O Hf O Hf Hf O Hf O O O Hf O O O Hf O O O O O O Hf Hf O O O La O La La O O La La La O La O O O O O O La", "tags": "01010000111111011111110110011001001011101000011110000010000101001101001012122112212112211222111221112121111122121111221112221212122122122212122211111111111111111111", "positions_angstrom": [[3.743, 9.258, 7.503], [2.925, 5.996, 12.075], [0.996, 9.025, 6.661], [4.442, 0.896, 12.011], [5.669, 6.847, 7.669], [3.729, 0.395, 7.716], [1.188, 6.043, 6.342], [9.689, 3.949, 6.111], [4.237, 7.03, 18.414], [2.607, 8.671, 12.706], [9.738, 0.362, 13.327], [10.451, 0.766, 9.851], [1.452, 7.825, 10.625], [0.645, 3.576, 11.131], [6.398, 7.084, 9.094], [8.872, 7.889, 15.899], [6.888, 7.673, 14.278], [6.3, 4.673, 11.724], [0.036, 4.719, 10.231], [9.487, 10.245, 10.693], [6.442, 5.862, 12.805], [3.398, 3.368, 13.074], [3.985, 4.706, 6.463], [8.774, 8.634, 13.029], [3.811, 1.761, 13.174], [5.349, 4.508, 5.538], [6.988, 3.467, 7.371], [0.07, 2.124, 10.789], [3.822, 9.554, 14.802], [10.188, 5.199, 8.776], [9.614, 4.097, 7.738], [2.416, 0.923, 13.668], [8.946, 6.193, 9.061], [3.477, 3.138, 6.702], [0.73, 6.772, 13.01], [4.702, 2.614, 8.783], [7.341, 7.318, 15.884], [10.412, 5.491, 13.581], [3.324, 4.438, 11.801], [4.295, 1.884, 7.399], [8.83, 10.109, 12.178], [2.595, 9.152, 6.354], [4.532, 5.652, 7.714], [8.241, 4.316, 5.405], [0.747, 9.041, 8.272], [2.237, 3.672, 10.887], [1.943, 7.312, 12.087], [7.791, 7.304, 11.272], [8.862, 5.925, 13.417], [8.18, 1.117, 6.367], [0.695, 7.567, 5.995], [9.844, 1.242, 8.376], [0.072, 10.287, 6.173], [0.232, 5.026, 5.524], [1.441, 0.039, 10.029], [2.716, 5.594, 5.938], [6.854, 4.629, 6.22], [5.634, 1.477, 6.587], [7.288, 1.22, 8.778], [7.136, 5.738, 16.164], [9.772, 1.103, 6.725], [7.762, 7.055, 12.919], [5.046, 8.304, 7.166], [3.22, 8.6, 8.896], [7.2, 4.906, 10.408], [7.614, 6.411, 9.92], [6.85, 6.189, 6.73], [1.755, 8.999, 9.529], [0.929, 5.877, 7.953], [10.278, 2.436, 5.927], [2.459, 9.745, 13.936], [7.044, 1.832, 7.282], [7.394, 8.595, 20.215], [3.302, 3.095, 22.318], [5.963, 1.476, 19.073], [2.053, 6.587, 23.904], [6.156, 4.842, 24.328], [6.681, 6.418, 19.326], [3.377, 10.158, 20.206], [0.906, 4.838, 24.33], [2.054, 3.089, 23.904], [6.853, 3.366, 19.285], [8.551, 3.089, 22.318], [7.329, 1.262, 20.555], [9.312, 4.806, 20.597], [9.965, 8.337, 22.8], [7.303, 3.09, 23.904], [6.205, 1.939, 17.018], [3.002, 2.967, 20.158], [0.909, 8.338, 24.324], [4.716, 8.341, 22.8], [5.83, 10.091, 22.514], [9.827, 8.259, 20.677], [8.115, 1.25, 16.764], [1.259, 2.695, 16.583], [0.908, 1.34, 24.327], [8.55, 6.592, 22.317], [9.86, 1.364, 20.699], [1.212, 7.454, 17.128], [5.945, 8.327, 18.884], [3.349, 4.843, 24.276], [8.421, 6.665, 20.213], [0.579, 6.586, 22.514], [4.002, 4.848, 20.428], [4.562, 8.345, 20.684], [2.291, 0.296, 17.415], [8.662, 10.211, 20.113], [2.242, 8.655, 19.546], [0.581, 3.09, 22.514], [3.3, 10.089, 22.316], [9.303, 2.337, 18.256], [9.966, 4.838, 22.801], [1.449, 6.212, 19.492], [9.446, 6.67, 18.522], [9.631, 9.497, 14.983], [4.219, 2.747, 18.598], [8.6, 1.343, 24.276], [2.052, 10.088, 23.901], [0.412, 8.056, 18.856], [2.031, 1.101, 19.959], [4.578, 4.179, 16.05], [9.966, 1.34, 22.8], [6.158, 1.34, 24.329], [7.302, 6.59, 23.903], [8.597, 2.93, 20.162], [3.35, 8.34, 24.274], [3.203, 6.718, 20.145], [3.35, 1.341, 24.269], [10.238, 10.011, 18.742], [8.597, 4.841, 24.272], [4.716, 4.841, 22.801], [1.402, 3.351, 19.065], [8.601, 8.34, 24.276], [8.55, 10.091, 22.319], [0.758, 1.366, 18.231], [5.83, 3.09, 22.516], [3.301, 6.59, 22.317], [6.159, 8.342, 24.327], [4.531, 1.382, 20.695], [0.577, 10.089, 22.514], [6.331, 8.139, 16.884], [4.718, 1.34, 22.798], [7.304, 10.09, 23.905], [5.829, 6.592, 22.513], [10.051, 0.556, 16.25], [1.186, 9.322, 14.807], [6.01, 1.822, 10.421], [4.78, 4.488, 11.143], [6.508, 3.867, 14.776], [10.582, 2.376, 14.623], [6.66, 3.283, 12.428], [8.457, 2.734, 15.406], [5.504, 4.872, 18.048], [3.636, 2.123, 16.407], [6.009, 10.054, 13.862], [7.734, 10.379, 15.303], [0.456, 5.012, 17.553], [7.455, 0.038, 18.397], [0.246, 4.926, 15.036], [0.234, 4.083, 12.654], [4.758, 10.094, 18.689], [7.309, 0.129, 12.061], [4.893, 1.728, 14.4], [3.059, 8.694, 16.895]]}, "run_times": ["melt and quench of 2 cells with the learned potential PET-MAD, 64 runs (164 atoms): 2,375 to 5,383 s each on 4 vCPUs (AMD EPYC, Intel Xeon).", "r²SCAN relaxation, 128 runs (164 atoms): 133 to 978 s each on 16 vCPUs (AMD EPYC, Intel Xeon).", "HSE06 single point, 4 runs (164 atoms): 462 to 799 s each on 16 vCPUs (AMD EPYC, Intel Xeon)."]}